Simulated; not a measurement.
{"film": "MoSi2", "face": "tetragonal MoSi₂(112)", "precursor": "MoO2Cl2", "co_reactants": ["SiH3CH3"], "about": "A calculated cycle of thermal atomic layer deposition (ALD), in growth on one face of the film itself, so it says nothing of nucleation on another material. Its values are calculated, and use a measurement only where they say so. The precursor and the process may never have been tried, and volatility wasn't calculated. * marks an adsorbed species, (g) a gas and (s) a solid. Formulas show which atoms are joined, and no multiple bonds.", "caveat": "In rev-vdW-DF2's tests of this slab with Cl, CO and an adatom, a finer k-mesh than the energies' moved an energy of adsorption by up to 0.02 eV (1.8%), a wider cell (where the site was the same) by 0.03 eV (2.3%), and more held layers by 0.09 eV (7.4%), where the percentages are of those energies' mean size. Its outer atoms shift off their symmetric places, in patterns that lie within 0.02 eV a cell of one another. The film is taken to be this form of the crystal, though it may grow in another, or be amorphous.", "series": ["Thermal ALD on tetragonal MoSi₂(112) with SiH3CH3, in which the metal's precursor changes", "Thermal ALD on tetragonal MoSi₂(112) from MoO2Cl2, in which the co-reactant changes", "Thermal ALD from MoO2Cl2 and SiH3CH3, in which the film or its face changes"], "conditions": "MoO2Cl2 at 10 Pa for 2 s, then SiH3CH3 at 100 Pa for 10 s, each followed by 5 s in vacuum.", "method": {"slab": "The slab was cut from the crystal at rev-vdW-DF2's lattice (a = 3.215, c = 7.867 Å), and is 8.3 Å thick, with its lowest 57% of atoms held and Si outermost. In rev-vdW-DF2 it had the lowest surface energy of 19 endings of 9 low-index faces that aren't polar, each in its smallest cell, at chemical potentials midway between those of the film's equilibria with its two neighbouring solids.", "dft": "Plane-wave PAW DFT in our DFT code. Each adsorbed fragment and each step was calculated alone on a slab about 11 to 14 Å wide. Learned potentials proposed poses and paths, and rev-vdW-DF2 gave the structures and the adsorbates' harmonic vibrations. r²SCAN+rVV10, optB88-vdW and RPBE are single points on those. optB88-vdW is close kin to rev-vdW-DF2, so their agreement shows little. RPBE has no dispersion, and can leave a molecule unbound on those structures, which acts as a false barrier to its landing, so its kinetics means little for bulky precursors.", "network": "The steps were listed by rule: the loss of each ligand, the scissions of small fragments, chosen transfers of H and of ligands, and the ways to volatile products. A step outside that list may be faster. A metal complex or silane that any of our cycles doses is taken only in the pose in which it lands, even where a step makes it on the face. Some have a form that is lower by 0.2 to about 2 eV, so such a step can be far too slow. No step here joins C* to C2*, which can matter. ", "rates": "Harmonic transition-state theory, on the adsorbates' own modes less a saddle's lowest, with those under 50 cm⁻¹ raised to that, and ideal gases with their full entropy. There's no tunnelling, and equivalent paths count once. Diffusion and a molecule's landing in its adsorbed state are assumed to have no barrier. An atom joins or leaves a solid, with no barrier, as a bare adatom. On a flat face a lone one usually lies well above the solid, so the last ligand may leave more easily at a real step or island. A metal atom can also do so with one of the face's O, as at a kink, and in a further run with one halogen. Either can give etching, which may or may not be real. Where DFT's layers of a compound film's own elements, or of Al or Zn, gather into islands, atoms also pass straight between those and the solids, which can speed etching as well as growth, though a step's values are a lone adatom's. Other atoms first have to leave theirs.", "simulation": "Our own mean-field rate equations, with 15 sites a nm² and nothing fitted to measurements, ran from the clean face for up to 100 cycles. Residues can go on building up for thousands, so even a growth that isn't marked as still changing may later fall, or stop. By-products never return, one with a metal, Si or B but no C or H leaves no faster than its vapour pressure in that functional allows (where it isn't also a reactant, and the calculated solids and 100 Pa of O2 can make it up; RPBE's is often many powers of ten above the others', and can give false etching), and the face keeps its structure. In a cycle, residues stay on top and block the face, and a solid that their chemical potentials favour is only noted. The precursor was also run by itself, on the steps that all its cycles on this face share, and once more with its metal's carbides, nitrides, oxides and phosphides free to grow and one atomic layer of the film within reach. Any carbon of its own can also become graphite, with no barrier, in a third such run, and in no other. In those three its own O, and its N except on a nitride, are crowded as its other fragments are. No other solid has a surface of its own, so the model can miss the growth of an oxide that ends a real window. The cycles ended sooner only where they repeated exactly, or were very slow to integrate. Any others are marked as still changing if their deposit varied by over 5% plus 0.005 atoms a nm² in the last 30, unless they swing. A swing's mean can depend on the time steps. The metal and each calculated compound of the film's two elements can grow, with no barrier to nucleation or to mixing, though a bare metal atom reaches a compound only through its pure solid, and one atomic layer of the earlier film can react in each cycle, or in the whole of a reactant's run by itself. Many windows rest on that depth. Si or B that nothing takes up stays adsorbed, so its dose limits itself by assumption. Bare foreign adatoms that are under 1e-20 a site name no solid, unless the face also holds islands of them, or bare carbon chains.", "crowding": "A fragment's binding weakens as in DFT's layers of it, or of one with the same two or more atoms other than H, and steeply beyond the densest, which a small cell can make too sharp for a large ligand. Any other, and NH3, is raised by the layer's spreading pressure times its van der Waals footprint, and if it's volatile by at most its binding. Any attraction in DFT's layers is left out, unless single atoms gather into islands. A gas with a calculated vapour pressure counts as volatile above 1e-4 Pa, a sharp switch that can itself start or stop the growth. Only this cycle's own layers lend their curves, so another cycle on this face may crowd the same fragment differently. A molecule that may lie on top of the layer takes almost no room, so one that evaporates slowly can pile up past a layer. A metal complex's saddle is raised as its reactants are, and any other by the mean of its two sides. There are no hydrogen bonds between unlike species, so NH3 and H2O are hindered too much. In 5678 of our rev-vdW-DF2 calculations of a fragment or a saddle in a layer of another, made after this rule was chosen, the mean rise was 0.52 eV, and 0.80 eV by this rule, whose mean error was 0.50 eV (77% of the rises' mean size). 40% of those layers were of O, CO, Cl or F, and 75% on pure metals. A full layer can jam, since a step's products need their whole size in it, which can give a false lack of growth. Growth can be very sensitive to those sizes: making one residue 7% smaller cut one cycle's a hundredfold, and giving fragments that differ only in H their own sizes, in place of one, moved some onsets by over 200 K, in several functionals alike. The model also assumes that H crowds only H, that bare metal atoms crowd only each other, that a co-reactant's own O, N, halogen, Si, B, Al or Zn species crowd only each other (but for O beside a halide or oxide precursor), and that all the rest crowd each other. In DFT's layers those groups do crowd each other. The assumption stands in for a real layer's defects and for reactions on top of it, so the groups' amounts can add up to more than a real face holds. One further run has a single group."}, "checks_against_measurements": ["This model missed our pass mark against published processes (70% of each outcome right, and temperatures within 50 K, better than guessing their median and 75% in order). So did an earlier version, whose cases guided its changes. It ran at its own doses, on flat faces, and is fitted to no case, but wasn't built blind to any. Growth counted, self-limited or not, at any temperature that the paper tried, unless one foreign solid stayed favoured. The figures are rev-vdW-DF2's. Its new cases are too few for a pass. Of 6 processes that grew the metal, it grew it in 3, but all of those are just old cases with one more dose. In 6 that grew an oxide or a nitride, it grew no metal, but nothing else either. For 7 precursors, its temperatures of decomposition were a mean 219 K from the published ones (42% of the absolute temperature; +162 K with its sign), or 120 K (23%; +40 K) if their carbon can become graphite, against 85 K for guessing their median. Many of the published ones are only upper bounds, and one is disputed. On the old cases, which are no test of the changes, it grew the metal in 19 of the 24 that did (RPBE in 4, and rev-vdW-DF2 in 2 if every adsorbate crowds every other), and wrongly in 3 of the 11 that didn't. It was off by 78 K (16%; +58 K) in 18 lowest reported temperatures of growth, against 47 K for guessing, and by 267 K (50%; +255 K) in 8 of decomposition, or 126 K (24%; +37 K) with graphite, against 86 K. Temperatures outside 50 to 650 °C count as those ends, and without graphite 9 of the 15 precursors didn't decompose below 650 °C. Most of the processes that grew the metal burn the ligands of Ru, Rh or Ir, and none confirms the model's growth from a chloride, or of a silicide or an aluminide.", "Against the tabulated enthalpies of 26 whole reactions of 12 precursors (halides, carbonyls and RuO₄), for each molecule of precursor, the mean absolute error was 1.57 eV (47% of the mean size) in rev-vdW-DF2, 1.59 (47%) in r²SCAN+rVV10, 1.94 (57%) in optB88-vdW and 1.76 (52%) in RPBE. Every one was too far uphill in every method, so the methods' spread doesn't show this error. VASP repeated three of them in all but RPBE, and was a further 0.05 to 0.36 eV uphill (2% to 13% of the error). In rev-vdW-DF2, 93 differences between them of over 0.3 eV (5.1 on average) were 15% off, and 95% had the right sign. So rev-vdW-DF2 missed our pass mark (0.5 eV and 15%). For 3 that burn two precursors' ligands, the mean absolute error was 5.53 eV (8.9% of the mean size) in rev-vdW-DF2, 4.46 (7.1%) in r²SCAN+rVV10, 5.67 (9.1%) in optB88-vdW and 4.88 (7.8%) in RPBE. So rev-vdW-DF2 missed our pass mark (the same).", "Against 15 barriers of small molecules on Ru, Rh, Ir and NiAl, derived from measurements (three are those of functionals that match molecular beams, one of them RPBE), the mean absolute error was 0.41 eV (46% of the mean size) in rev-vdW-DF2, 0.50 (55%) in r²SCAN+rVV10, 0.35 (39%) in optB88-vdW and 0.16 (18%) in RPBE. On average rev-vdW-DF2 put the 7 from the gas 0.56 eV (77%) too low, the 5 splittings on the surface 0.29 eV (31%) too low and the 3 recombinations 0.28 eV (22%) too high. In rev-vdW-DF2, 29 differences between them of over 0.2 eV (0.87 on average) were 58% off, and 86% had the right sign. So rev-vdW-DF2 missed our pass mark (0.2 eV and 25%, with differences under 50% off and 85% right in sign). RPBE met it. Trends between faces are barely tested. No measured case had a halogen, a precursor or a large ligand, or was on Mo or a silicide.", "Against 9 binding energies of H, O and small molecules on Ru, Rh and Ir, derived from measurements, the mean absolute error was 0.33 eV (29% of the mean size) in rev-vdW-DF2, 0.49 (43%) in r²SCAN+rVV10, 0.33 (29%) in optB88-vdW and 0.29 (25%) in RPBE. In rev-vdW-DF2, all of them were too strong. RPBE's error is mostly that of NH₃ and two alkanes, which it binds too weakly or not at all. In rev-vdW-DF2, 7 differences between them of over 0.2 eV (0.61 on average) were 25% off, and 100% had the right sign. So rev-vdW-DF2 missed our pass mark (0.2 eV and 25%, with differences under 50% off and 85% right in sign). Trends between faces are barely tested. No measured case had a halogen, a precursor or a large ligand, or was on Mo or a compound."], "this_network": {"fragments": 78, "steps": {"with a saddle": 120, "with no saddle on their lowest proposed path": 5, "with an estimated top": 5, "dropped, since a fragment of theirs falls apart by itself": 1, "left out for want of a value": 1}, "layers": 16, "left_out": ["MoO(OH)Cl2* + H* → MoOCl2* + H2O*"]}, "how_steps_are_given": "Each functional's list is the reaction energy and the barrier (electronic, in eV), and log10 of the rate constant per second at 200, 300 and 400 °C. All are for the bare face, and count from reactants that lie apart, so crowding changes them. A rate is the constant times each reactant's coverage, and a landing's is for one site at its dose's pressure. The bonds and the prefactor are rev-vdW-DF2's, and the prefactor goes with the electronic barrier at 300 °C. The lists of fastest steps rank only scissions, chosen transfers and desorption, and not additions or most other reverse steps, which may be faster.", "cycle": {"simulation": "rev-vdW-DF2's at 575 °C", "outcome": "self-limited growth, with solid SiO2 favoured", "its last cycle's balance for each Mo atom, to two figures, without traces but with side reactions, which an endless supply of gas can make huge": "1.2 MoO2Cl2(g) + 5.1 SiH3CH3(g) → MoSi2(s) + 0.1 MoOCl2(g) + 0.072 MoO2Cl(g) + SiCl2(g) + 2.1 SiO(g) + 7.7 H2(g) + 5.1 CH3(g)", "route": "One closed route along that cycle's net flows, for one unit of MoSi2. Others run beside it, so its net reaction needn't be the balance.", "net": {"reaction": "MoO2Cl2(g) + 5 SiH3CH3(g) → MoSi2(s) + SiCl2(g) + 2 SiO(g) + 15/2 H2(g) + 5 CH3(g)", "electronic energy, and free energy at 200, 300 and 400 °C with each gas at 1 bar, in eV": {"rev-vdW-DF2": [12.19, 5.51, 4.31, 3.1], "r²SCAN+rVV10": [12.51, 5.83, 4.63, 3.42], "optB88-vdW": [12.52, 5.84, 4.64, 3.43], "RPBE": [12.22, 5.54, 4.34, 3.13]}, "agreement": "The functionals agree on the sign at 300 °C, where they differ by up to 0.33 eV, or 7% of its mean size.", "by_other_methods": {"about": "Enthalpy at 298 K, partly from measurement. The gases and the solid's free atoms are in each method, in Gaussians, with rev-vdW-DF2's vibrations. The atoms condense by their elements' measured enthalpies of sublimation (CRC Handbook, 2000), and a compound forms from its elements in rev-vdW-DF2. It has no spin–orbit coupling, whose lowering of a heavy atom would put deposition further downhill. No rate or simulation uses it. Against the tabulated enthalpies of 12 reductions of gaseous halides and oxides by H₂, the mean absolute error was 0.46 eV (20% of the mean size) in ωB97M-V, 0.55 (23%) in ωB97M(2) and 0.35 (15%) in CCSD(T). So ωB97M-V missed our pass mark (0.5 eV and 15%). On the 26 reactions by which the slabs' methods were checked, the mean absolute error was 0.72 eV (21% of the mean size) in ωB97M-V, 0.85 (25%) in ωB97M(2) and 0.32 (9.4%) in CCSD(T). On the 3 that burn ligands, the mean absolute error was 1.68 eV (2.7% of the mean size) in ωB97M-V, 1.68 (2.7%) in ωB97M(2) and 0.32 (2.1%) in CCSD(T) (on the 1 that gave a value). No scored case had Rh or Ir.", "enthalpy_at_25_°C_eV": {"CCSD(T)": 10.23, "ωB97M-V": 10.19, "ωB97M(2)": 11.16}}}, "doses": [{"dose": "MoO2Cl2", "sum": "MoO2Cl2(g) + 3 Si* → MoSi2(s) + SiCl2(g) + 2 O*", "steps": [{"step": "MoO2Cl2(g) → MoO2Cl2*", "rev-vdW-DF2": [-2.96, 0.0, 3.8, 3.7, 3.7], "r²SCAN+rVV10": [-3.25, 0.0, 3.8, 3.7, 3.7], "optB88-vdW": [-3.02, 0.0, 3.8, 3.7, 3.7], "RPBE": [-1.4, 0.0, 3.8, 3.7, 3.7]}, {"step": "MoO2Cl2* → MoO2Cl* + Cl*", "rev-vdW-DF2": [-1.05, 0.19, 10.9, 11.2, 11.4], "r²SCAN+rVV10": [-1.29, 0.0, 13.0, 13.0, 13.0], "optB88-vdW": [-0.99, 0.22, 10.5, 10.9, 11.2], "RPBE": [-1.35, 0.19, 10.8, 11.1, 11.4], "bonds_at_the_saddle": "Mo–Cl 3.00 Å", "log10_prefactor": 12.8}, {"step": "MoO2Cl* → MoO2* + Cl*", "rev-vdW-DF2": [-0.28, 0.35, 8.7, 9.4, 9.8], "r²SCAN+rVV10": [-0.41, 0.42, 8.0, 8.8, 9.3], "optB88-vdW": [-0.27, 0.36, 8.6, 9.2, 9.7], "RPBE": [-0.44, 0.38, 8.4, 9.1, 9.6], "bonds_at_the_saddle": "Mo–Cl 2.77 Å", "log10_prefactor": 12.4}, {"step": "MoO2* → MoO* + O*", "rev-vdW-DF2": [0.28, 1.18, 0.2, 2.4, 3.9], "r²SCAN+rVV10": [0.42, 1.35, -1.7, 0.8, 2.6], "optB88-vdW": [0.26, 1.17, 0.2, 2.4, 3.9], "RPBE": [0.41, 1.38, -2.0, 0.6, 2.4], "bonds_at_the_saddle": "Mo–O 2.21 Å", "log10_prefactor": 12.7}, {"step": "MoO* → Mo(s) + O*, as at a kink, with no saddle by assumption", "reaction_energy_eV": {"rev-vdW-DF2": -0.27, "r²SCAN+rVV10": -0.16, "optB88-vdW": -0.31, "RPBE": 0.09}}, {"step": "1/2 Mo(s) + Si* → 1/2 MoSi2(s)", "times": "2", "reaction_energy_eV": {"rev-vdW-DF2": -0.72, "r²SCAN+rVV10": -0.85, "optB88-vdW": -0.66, "RPBE": -0.72}}, {"step": "Cl* + Si* → SiCl*", "rev-vdW-DF2": [0.59, 0.89, 3.0, 4.7, 5.8], "r²SCAN+rVV10": [0.56, 1.07, 1.0, 3.0, 4.4], "optB88-vdW": [0.61, 0.84, 3.6, 5.1, 6.2], "RPBE": [0.62, 0.97, 2.2, 4.0, 5.2], "bonds_at_the_saddle": "Si–Cl 2.22 Å", "log10_prefactor": 12.5}, {"step": "SiCl* + Cl* → SiCl2*", "rev-vdW-DF2": [0.26, 0.56, 6.3, 7.3, 8.1], "r²SCAN+rVV10": [0.31, 0.68, 5.0, 6.3, 7.1], "optB88-vdW": [0.18, 0.5, 6.9, 7.8, 8.5], "RPBE": [0.37, 0.69, 4.9, 6.2, 7.1], "bonds_at_the_saddle": "Cl–Si 2.32 Å", "log10_prefactor": 12.2}, {"step": "SiCl2* → SiCl2(g)", "rev-vdW-DF2": [2.14, 2.14, -4.7, -1.0, 1.7], "r²SCAN+rVV10": [2.51, 2.51, -8.7, -4.2, -1.1], "optB88-vdW": [2.11, 2.11, -4.4, -0.7, 1.8], "RPBE": [1.42, 1.42, 3.0, 5.4, 7.0], "log10_prefactor": 17.9}]}, {"dose": "SiH3CH3", "sum": "5 SiH3CH3(g) + 2 O* → 2 SiO(g) + 15/2 H2(g) + 5 CH3(g) + 3 Si*", "steps": [{"step": "SiH3CH3(g) → SiH3CH3*", "times": "5", "rev-vdW-DF2": [-0.32, 0.0, 5.1, 5.0, 5.0], "r²SCAN+rVV10": [-0.32, 0.0, 5.1, 5.0, 5.0], "optB88-vdW": [-0.38, 0.0, 5.1, 5.0, 5.0], "RPBE": [0.14, 0.14, 1.5, 1.9, 2.3]}, {"step": "SiH3CH3* → SiH2CH3* + H*", "times": "5", "rev-vdW-DF2": [-1.07, 0.37, 8.4, 8.9, 9.3], "r²SCAN+rVV10": [-1.24, 0.36, 8.4, 9.0, 9.3], "optB88-vdW": [-1.06, 0.45, 7.5, 8.2, 8.7], "RPBE": [-1.1, 0.51, 6.9, 7.7, 8.3], "bonds_at_the_saddle": "Si–H 1.69 Å", "log10_prefactor": 12.2}, {"step": "SiH2CH3* → SiHCH3* + H*", "times": "5", "rev-vdW-DF2": [-0.33, 0.26, 8.9, 9.3, 9.6], "r²SCAN+rVV10": [-0.43, 0.24, 9.1, 9.5, 9.7], "optB88-vdW": [-0.26, 0.38, 7.6, 8.2, 8.7], "RPBE": [-0.14, 0.48, 6.6, 7.4, 8.0], "bonds_at_the_saddle": "Si–H 1.82 Å", "log10_prefactor": 11.6}, {"step": "SiHCH3* → SiCH3* + H*", "times": "5", "rev-vdW-DF2": [-0.26, 0.63, 6.6, 7.7, 8.5], "r²SCAN+rVV10": [-0.34, 0.66, 6.2, 7.4, 8.2], "optB88-vdW": [-0.17, 0.65, 6.3, 7.4, 8.3], "RPBE": [-0.31, 0.59, 7.0, 8.0, 8.8], "bonds_at_the_saddle": "Si–H 2.39 Å", "log10_prefactor": 13.2}, {"step": "SiCH3* → CH3* + Si*", "times": "5", "rev-vdW-DF2": [-0.4, 1.03, 2.2, 4.1, 5.4], "r²SCAN+rVV10": [-0.34, 1.13, 1.1, 3.1, 4.6], "optB88-vdW": [-0.42, 1.04, 2.1, 3.9, 5.3], "RPBE": [-0.43, 1.05, 2.0, 3.9, 5.2], "bonds_at_the_saddle": "C–Si 2.12 Å", "log10_prefactor": 13.1}, {"step": "CH3* → CH3(g)", "times": "5", "rev-vdW-DF2": [2.84, 2.84, -12.7, -7.7, -4.2], "r²SCAN+rVV10": [2.8, 2.8, -12.2, -7.3, -3.9], "optB88-vdW": [2.82, 2.82, -12.5, -7.5, -4.1], "RPBE": [2.48, 2.48, -8.9, -4.6, -1.5], "log10_prefactor": 17.3}, {"step": "Si* + O* → SiO*", "times": "2", "rev-vdW-DF2": [-0.06, 0.78, 4.6, 6.1, 7.1], "r²SCAN+rVV10": [-0.08, 0.9, 3.3, 4.9, 6.1], "optB88-vdW": [-0.05, 0.71, 5.3, 6.6, 7.6], "RPBE": [-0.17, 0.78, 4.5, 6.0, 7.0], "bonds_at_the_saddle": "O–Si 2.95 Å", "log10_prefactor": 12.9}, {"step": "SiO* → SiO(g)", "times": "2", "rev-vdW-DF2": [2.44, 2.44, -9.0, -4.6, -1.5], "r²SCAN+rVV10": [2.8, 2.8, -12.8, -7.7, -4.2], "optB88-vdW": [2.32, 2.32, -7.7, -3.5, -0.6], "RPBE": [1.97, 1.97, -4.0, -0.4, 2.0], "log10_prefactor": 16.9}, {"step": "2 H* → H2*", "times": "15/2", "rev-vdW-DF2": [0.98, 1.68, -3.9, -0.9, 1.2], "r²SCAN+rVV10": [1.19, 1.86, -5.8, -2.5, -0.1], "optB88-vdW": [1.0, 1.76, -4.7, -1.6, 0.6], "RPBE": [0.97, 1.75, -4.6, -1.5, 0.7], "bonds_at_the_saddle": "H–H 0.95 Å", "log10_prefactor": 13.8}, {"step": "H2* → H2(g)", "times": "15/2", "rev-vdW-DF2": [0.06, 0.06, 11.5, 11.4, 11.4], "r²SCAN+rVV10": [0.06, 0.06, 11.5, 11.5, 11.4], "optB88-vdW": [0.08, 0.08, 11.3, 11.3, 11.2], "RPBE": [-0.02, 0.0, 12.3, 12.1, 12.0], "log10_prefactor": 12.0}]}]}, "competing_reactions": {"fastest_steps_of_each_reactant_and_ligand": {"MoO2Cl2*": [{"step": "MoO2Cl2* → MoO2Cl* + Cl*", "values": "as above"}, {"step": "MoO2Cl2* → MoOCl2* + O*", "rev-vdW-DF2": [-0.43, 0.39, 8.9, 9.6, 10.1], "r²SCAN+rVV10": [-0.68, 0.17, 11.2, 11.5, 11.7], "optB88-vdW": [-0.37, 0.47, 8.1, 8.9, 9.5], "RPBE": [-0.33, 0.52, 7.5, 8.4, 9.1], "bonds_at_the_saddle": "Mo–O 2.59 Å", "log10_prefactor": 13.0}, {"step": "MoO2Cl2* + Si* → MoO2Cl* + SiCl*", "rev-vdW-DF2": [-0.47, 0.66, 5.9, 7.1, 8.0], "r²SCAN+rVV10": [-0.73, 0.57, 6.9, 7.9, 8.7], "optB88-vdW": [-0.38, 0.65, 6.0, 7.2, 8.1], "RPBE": [-0.73, 0.55, 7.2, 8.2, 8.9], "bonds_at_the_saddle": "Mo–Cl 2.43 Å, Cl–Si 2.97 Å", "log10_prefactor": 13.0}, {"step": "MoO2Cl2* → MoO2Cl2(g)", "rev-vdW-DF2": [2.96, 2.96, -12.6, -7.3, -3.5], "r²SCAN+rVV10": [3.25, 3.25, -15.6, -9.8, -5.7], "optB88-vdW": [3.02, 3.02, -13.2, -7.8, -4.0], "RPBE": [1.4, 1.4, 4.1, 6.5, 8.2], "log10_prefactor": 18.8}], "SiH3CH3*": [{"step": "SiH3CH3* → SiH3CH3(g)", "rev-vdW-DF2": [0.32, 0.32, 11.8, 12.2, 12.4], "r²SCAN+rVV10": [0.32, 0.32, 11.8, 12.2, 12.4], "optB88-vdW": [0.38, 0.38, 11.1, 11.6, 12.0], "RPBE": [-0.14, 0.0, 13.0, 13.1, 13.1], "log10_prefactor": 15.0}, {"step": "SiH3CH3* → SiH2CH3* + H*", "values": "as above"}, {"step": "SiH3CH3* → SiH3* + CH3*", "rev-vdW-DF2": [-1.09, 1.24, -1.8, 0.4, 2.0], "r²SCAN+rVV10": [-1.25, 1.25, -1.9, 0.4, 2.0], "optB88-vdW": [-1.08, 1.35, -2.9, -0.5, 1.2], "RPBE": [-1.08, 1.48, -4.3, -1.6, 0.3], "bonds_at_the_saddle": "C–Si 2.22 Å", "log10_prefactor": 11.4}]}, "the_precursor_alone": {"about": "One dose and purge of the precursor on the clean face at 400 °C, in rev-vdW-DF2's simulation.", "gases_given_off_less_taken_up_per_nm2": {"MoO2Cl2(g)": -8.1, "SiCl2(g)": 5.5, "MoOCl3(g)": 1.6, "MoCl4(g)": 0.04, "MoOCl2(g)": 0.011}, "left_on_each_nm2": {"O*": 14, "SiO*": 0.07}, "one_of_its_routes": "1/15 MoSi2(s) + MoO2Cl2(g) → 2/15 Mo3Si(s) + 2/3 MoOCl3(g) + 4/3 O*", "steps": [{"step": "MoO2Cl2(g) → MoO2Cl2*", "values": "as above"}, {"step": "MoO2Cl2* → MoO2Cl* + Cl*", "values": "as above"}, {"step": "MoO2Cl* → MoOCl* + O*", "rev-vdW-DF2": [-0.12, 0.87, 3.4, 5.0, 6.1], "r²SCAN+rVV10": [-0.14, 1.06, 1.4, 3.4, 4.7], "optB88-vdW": [-0.15, 0.85, 3.6, 5.2, 6.3], "RPBE": [-0.04, 0.99, 2.1, 4.0, 5.2], "bonds_at_the_saddle": "Mo–O 2.22 Å", "log10_prefactor": 12.7}, {"step": "MoOCl* → MoO* + Cl*", "times": "1/3", "rev-vdW-DF2": [0.13, 0.74, 4.8, 6.1, 7.1], "r²SCAN+rVV10": [0.14, 0.86, 3.5, 5.1, 6.2], "optB88-vdW": [0.14, 0.75, 4.7, 6.1, 7.1], "RPBE": [0.02, 0.74, 4.8, 6.1, 7.1], "bonds_at_the_saddle": "Mo–Cl 3.03 Å", "log10_prefactor": 12.7}, {"step": "MoOCl* + Cl* → MoOCl2*", "times": "2/3", "rev-vdW-DF2": [0.75, 0.89, 2.9, 4.5, 5.7], "r²SCAN+rVV10": [0.74, 0.88, 3.0, 4.6, 5.8], "optB88-vdW": [0.78, 0.88, 3.0, 4.6, 5.8], "RPBE": [1.07, 1.1, 0.6, 2.7, 4.1], "bonds_at_the_saddle": "Mo–Cl 3.20 Å", "log10_prefactor": 12.4}, {"step": "MoOCl2* + Cl* → MoOCl3*", "times": "2/3", "rev-vdW-DF2": [0.94, 0.98, 1.9, 3.7, 5.0], "r²SCAN+rVV10": [1.12, 1.14, 0.1, 2.2, 3.7], "optB88-vdW": [0.94, 0.95, 2.1, 3.9, 5.2], "RPBE": [1.19, 1.19, -0.3, 1.9, 3.5], "bonds_at_the_saddle": "Mo–Cl 3.07 Å", "log10_prefactor": 12.3}, {"step": "MoOCl3* → MoOCl3(g)", "times": "2/3", "rev-vdW-DF2": [3.14, 3.14, -13.4, -7.7, -3.8], "r²SCAN+rVV10": [3.37, 3.37, -15.8, -9.7, -5.5], "optB88-vdW": [3.08, 3.08, -12.7, -7.2, -3.3], "RPBE": [1.42, 1.42, 4.9, 7.4, 9.1], "log10_prefactor": 19.9}, {"step": "MoO* → Mo(s) + O*, as at a kink, with no saddle by assumption", "times": "1/3", "values": "as above"}, {"step": "3/4 Mo5Si3(s) → 5/4 Mo3Si(s) + Si*", "times": "0.1067", "reaction_energy_eV": {"rev-vdW-DF2": 0.75, "r²SCAN+rVV10": 0.87, "optB88-vdW": 0.73, "RPBE": 0.77}}, {"step": "1/2 Mo(s) + Si* → 1/2 MoSi2(s)", "times": "2/3", "values": "as above"}, {"step": "5/7 MoSi2(s) → 1/7 Mo5Si3(s) + Si*", "times": "0.56", "reaction_energy_eV": {"rev-vdW-DF2": 0.59, "r²SCAN+rVV10": 0.69, "optB88-vdW": 0.53, "RPBE": 0.58}}]}, "by_thermodynamics": {"about": "Each reactant's most favourable overall reaction by itself or with the film, whatever its rate, among the calculated solids and this network's gases, by rev-vdW-DF2's free energy at 300 °C.", "MoO2Cl2": {"reaction": "3/2 MoSi2(s) + MoO2Cl2(g) → 1/2 Mo5Si3(s) + SiO2(s) + 1/2 SiCl4(g)", "electronic energy, and free energy at 200, 300 and 400 °C with each gas at 1 bar, in eV": {"rev-vdW-DF2": [-4.23, -3.56, -3.43, -3.3], "r²SCAN+rVV10": [-4.87, -4.19, -4.06, -3.94], "optB88-vdW": [-4.54, -3.86, -3.73, -3.61], "RPBE": [-3.18, -2.5, -2.37, -2.25]}, "agreement": "The functionals agree on the sign at 300 °C, where they differ by up to 1.69 eV, or 50% of its mean size."}, "SiH3CH3": {"reaction": "SiH3CH3(g) → SiC(s) + 3 H2(g)", "electronic energy, and free energy at 200, 300 and 400 °C with each gas at 1 bar, in eV": {"rev-vdW-DF2": [-0.01, -1.2, -1.38, -1.57], "r²SCAN+rVV10": [0.08, -1.11, -1.29, -1.48], "optB88-vdW": [0.03, -1.17, -1.35, -1.53], "RPBE": [0.6, -0.59, -0.77, -0.96]}, "agreement": "The functionals agree on the sign at 300 °C, where they differ by up to 0.61 eV, or 51% of its mean size."}}, "decomposition_in_the_gas": {"method": "Single points in Gaussian bases in our DFT code, on PBE0-D3(BJ) structures, for the single steps that a search with the learned potential OrbMol-v2 found likeliest. Saddles have transition-state theory's rates, and bonds that break without one a ceiling, from rejoining at every collision. The rates are for 10 Pa of the vapour in 100 Pa of N2, and are forward ones alone, so less is lost where the products rejoin. Surfaces, chains and routes of several steps aren't counted, and can be far faster. Against 5 measured rates of silanes' and aluminium alkyls' eliminations at high pressure, the rates were off by a mean factor of 18.1 in ωB97M-V, 19.8 in PBE0-D3(BJ) and 86.0 in r²SCAN-D4. As free-energy barriers, in ωB97M-V, 8 differences between them of over 0.2 eV (0.68 on average) were 29% off, and 100% had the right sign. So ωB97M-V missed our pass mark (tenfold, with differences under 50% off and 85% right in sign). No transition metal's rate was checked, nor the slowing at low pressure. These rates aren't in the simulation.", "MoO2Cl2": {"fastest_at_400_°C": "MoO2Cl2 → MoO2Cl + Cl", "log10 of a ceiling on the calculated channels' forward rate per second at 200, 300 and 400 °C": {"ωB97M-V": [-27.8, -20.4, -15.4], "PBE0-D3(BJ)": [-28.8, -21.3, -16.1], "r²SCAN-D4": [-30.6, -22.7, -17.2], "ωB97M(2)": [-29.0, -21.4, -16.2], "CCSD(T)": [-27.8, -20.5, -15.4]}}, "SiH3CH3": {"fastest_at_400_°C": "SiH3CH3 → SiHCH3 + H2", "doubts": ["This molecule is one of the check's. At 915 °C and high pressure, ωB97M-V's rate for single molecules is 1.8 times too slow."], "log10 of the calculated channels' forward rate per second at 200, 300 and 400 °C": {"ωB97M-V": [-14.1, -9.2, -5.7], "PBE0-D3(BJ)": [-12.9, -8.2, -4.9], "r²SCAN-D4": [-12.6, -7.9, -4.7], "ωB97M(2)": [-15.1, -10.0, -6.4], "CCSD(T)": [-14.6, -9.5, -6.0]}}}}, "simulated_growth": {"about": "Simulated every 25 °C. Growth is the metal's atoms a nm² in the last cycle, and counts from 0.15. It's unlimited, as in chemical vapour deposition, if it's over 30 or if a dose of the precursor by itself still deposits over a quarter as much after 200 to 1,900 s of it, on the shared steps, which lack any traps or routes that this cycle's add. That deposit may then still be changing, by tenfold or more. What one reactant deposits otherwise is named at about that share, and etching is a net loss of the metal. Such rates assume an endless supply of gas. Self-limited growth needn't be saturated, since the cycle may clear the residues that stop a reactant by itself. A window is where growth is self-limited, the metal's share of the deposit is within 9 at.% of the film's, the precursor doesn't go on depositing with its residues, and no foreign solid is named. One is named only if it's favoured at the end of every dose (in unlimited growth, of the precursor's), among the elements and the incomplete set of compounds, nearly all binary, that were calculated. The face also has to hold over one atom a nm² of each of its foreign elements, even if only in whole ligands, so a solid may be favoured within a window too. Of several, the one that gains most for each of its atoms is named, though another may be more stable. Where the cycles swing, and no solid passes that test in all of them, one that passes it in over half of them is named. All four functionals put every checked deposition from a halide, a carbonyl or RuO4 too far uphill, by about half of its enthalpy's mean size, so a lack of growth, or etching, may be false even where they agree.", "doubt": "SiO leaves as fast as its vapour pressure in the model allows at 550 to 650 °C in rev-vdW-DF2; 550 to 650 °C in optB88-vdW; 425 to 475 °C in RPBE. That rate is an upper bound, and the pressure can be several powers of ten off, so any etching, onset or end of growth there is unsure. At 325 °C in rev-vdW-DF2 the cycles don't settle, but swing, and their mean is given. Such swings need the model's uniform layer, and may not be real. Near or below the simulated amounts of O*, DFT's layers rebuild the face or react, so their saturation is unsure, and a real face may go on reacting.", "rev-vdW-DF2": {"outcomes": {"50 to 150 °C": "no growth of MoSi2, with solid SiO2 favoured", "175 to 300 °C": "no growth of MoSi2, with solid C favoured", "325 to 550 °C": "no growth of MoSi2, with solid SiO2 favoured", "575 to 625 °C": "self-limited growth, with solid SiO2 favoured", "650 °C": "self-limited growth"}, "°C": [100, 150, 200, 250, 300, 350, 400], "Mo in a cycle": [0, 0, 0, 0, 0, 0, 0], "Si in a cycle": [0, 0, 0, 0, 0.046, 0, 0.026], "Mo from the precursor alone": [0.011, 0, 0, 0, 0, 0, 0], "earlier_cycles_that_did_grow_where_the_last_doesn't,_if_ten_or_more": {"100 °C": 15}, "where_the_layer_swings_from_cycle_to_cycle_so_that_the_last_ones'_mean_is_given": "325 °C", "at_400_°C_where_the_cycles_give_no_growth": {"left_on_each_nm2": {"O*": 15, "SiCH3*": 4.8, "SiO*": 0.44, "SiClCH3*": 0.36}}}, "r²SCAN+rVV10": {"outcomes": {"50 to 650 °C": "no growth of MoSi2, with solid SiO2 favoured"}, "°C": [100, 150, 200, 250, 300, 350, 400], "Mo in a cycle": [0.01, 0, 0, 0, 0, 0, 0], "Si in a cycle": [0, 0, 0, 0, 0, 0, 0], "Mo from the precursor alone": [0.0056, 0.014, 0, 0, 0, 0, 0], "still_changing_in_the_last_cycle": "125 °C", "at_400_°C_where_the_cycles_give_no_growth": {"left_on_each_nm2": {"O*": 15, "SiCH3*": 3.2, "SiCl2CH3*": 0.72, "SiO*": 0.66}}}, "optB88-vdW": {"outcomes": {"50 to 225 °C": "no growth of MoSi2, with solid SiO2 favoured", "250 to 325 °C": "no growth of MoSi2, with solid C favoured", "350 to 575 °C": "no growth of MoSi2, with solid SiO2 favoured", "600 to 650 °C": "self-limited growth, with solid SiO2 favoured"}, "°C": [100, 150, 200, 250, 300, 350, 400], "Mo in a cycle": [0, 0, 0, 0, 0, 0, 0], "Si in a cycle": [0, 0, 0, 0, 0.011, 0, 0], "Mo from the precursor alone": [0.017, 0, 0, 0, 0, 0, 0], "still_changing_in_the_last_cycle": "350 °C", "earlier_cycles_that_did_grow_where_the_last_doesn't,_if_ten_or_more": {"100 °C": 13}, "at_400_°C_where_the_cycles_give_no_growth": {"left_on_each_nm2": {"O*": 15, "SiO*": 5.2, "Si*": 1.5}}}, "RPBE": {"outcomes": {"50 to 425 °C": "no growth of MoSi2, with solid SiO2 favoured", "450 to 600 °C": "self-limited growth, off the film's composition, with solid SiO2 favoured", "625 °C": "no growth of MoSi2, with solid SiO2 favoured; a dose converts or removes nearly all of the main solid within reach, so the amounts may depend on that assumed depth", "650 °C": "no growth of MoSi2; a dose converts or removes nearly all of the main solid within reach, so the amounts may depend on that assumed depth"}, "°C": [100, 150, 200, 250, 300, 350, 400], "Mo in a cycle": [0.016, 0, 0, 0, 0, 0, 0.03], "Si in a cycle": [-0.0089, 0, 0, 0, 0.024, 0.1, 0.061], "Mo from the precursor alone": [0.013, 0, 0, 0, 0, 0, 0], "still_changing_in_the_last_cycle": "100 and 375 to 400 °C", "earlier_cycles_that_did_grow_where_the_last_doesn't,_if_ten_or_more": {"125 °C": 12}, "at_400_°C_where_the_cycles_give_no_growth": {"left_on_each_nm2": {"O*": 13, "SiO*": 2.1, "H*": 0.14, "Si*": 0.064}, "most_limiting_step": "SiO* → SiO(g), in the dose and purge of SiH3CH3. Its barrier on the bare face is 1.97 eV. Made ten times faster both ways, it raises the growth a few cycles later from 0.029 to 0.094, the most of 1 tried that pile up no residue. Over the last 20 of 200 more cycles the mean growth is 0.1 with that haste, and 0.022 without. The gas's vapour pressure may be what limits it."}}, "rev-vdW-DF2, if every adsorbate crowds every other": {"50 to 650 °C": "no growth of MoSi2, with solid SiO2 favoured"}, "rev-vdW-DF2, if a metal atom can join or leave the film with one halogen, as at a kink": {"50 to 150 °C": "no growth of MoSi2, with solid SiO2 favoured", "175 to 300 °C": "no growth of MoSi2, with solid C favoured", "325 to 550 °C": "no growth of MoSi2, with solid SiO2 favoured", "575 to 625 °C": "self-limited growth, with solid SiO2 favoured", "650 °C": "self-limited growth"}}, "one_simulated_cycle": {"about": "Cycle 21 of rev-vdW-DF2's simulation at 575 °C, on each nm². Only the largest amounts are given.", "doses": [{"dose": "MoO2Cl2", "gases_given_off_less_taken_up": {"MoO2Cl2(g)": -0.27, "SiCl2(g)": 0.23, "SiO(g)": 0.15, "MoOCl2(g)": 0.023, "MoO2Cl(g)": 0.016}, "left_after_its_purge": {"O*": 14, "SiO*": 5.6, "Si*": 0.18}, "change_in_solids": {"MoSi2(s)": 0.23}}, {"dose": "SiH3CH3", "gases_given_off_less_taken_up": {"H2(g)": 1.7, "SiH3CH3(g)": -1.2, "CH3(g)": 1.2, "SiO(g)": 0.32}, "left_after_its_purge": {"O*": 14, "SiO*": 5.2, "Si*": 1.3}, "change_in_solids": {}}]}, "simulated_window_up_to_400_°C": {"rev-vdW-DF2": "none", "r²SCAN+rVV10": "none", "optB88-vdW": "none", "RPBE": "none", "agreement": "No functional has one.", "rev-vdW-DF2, if every adsorbate crowds every other": "none", "rev-vdW-DF2, if the steps whose tops weren't found have no barrier": "none", "rev-vdW-DF2, if a metal atom can join or leave the film with one halogen, as at a kink": "none"}}